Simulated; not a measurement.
{"formula": "CaGe(SO4)3", "space_group": "R3c", "property": "lattice thermal conductivity", "of": {"temperature_K": 300}, "method": {"name": "the phonons' Boltzmann equation with three-phonon, four-phonon and isotope scattering, and wave-like tunnelling between branches, on forces from r²SCAN", "program": "The DFT code, and phono3py 4.13, with our own scripts for the force constants, the four-phonon rates and the isotopes' scattering", "known_error": "In our test of r²SCAN near 300 K on 44 crystals that are bonded in three dimensions, it lay typically 13% above single crystals' measured values and 50% above polycrystals', and one in ten was off by a factor of 2. Our first tests had four-phonon rates from the quartic constants alone. With this record's method, on r²SCAN's or r²SCAN+rVV10's forces from the DFT code, 68 crystals' conductivities near 300 K lay a median of 12% above their measured values, and missed them by a factor of 1.3 on average. Most of those have no molecular ion."}, "notes": ["The crystal is taken as perfectly ordered, and any mixing of its elements on one kind of site, as in a solid solution, would usually lower the conductivity, and greatly if their masses differ widely.", "The conductivity is a mean over directions, for the perfect lattice as it is at 0 K, whether or not that survives to this temperature.", "The force constants were fitted to the forces in 48 randomly displaced supercells, with Born charges found by perturbation theory with r²SCAN.", "The strongest bonds set the cubic forces' share, which says little of a loosely held atom.", "The carriers' medians are weighted by the heat that each mode carries, and that of the free path needn't be the product of the other two. These medians follow whichever modes still carry the heat, so more scattering can raise them.", "Branches are counted from the lowest at each wavevector.", "The phonons' mesh has 225 wavevectors, and a listed mode's share of the heat is that of all its equivalent wavevectors together. The modes nearest Γ also stand for the longer waves that the mesh misses, so their shares, and those of the lowest frequencies, depend on the mesh. The four-phonon rates are sampled at random, so the lifetime and share of a mode that is scattered mostly that way can be far off.", "Tunnelling between branches is in the conductivity, and is left out of the shares of the heat and of the medians.", "An element's sites are numbered in the order in which the structure lists them.", "Wavevectors q are in the reciprocal axes of the conventional cell.", "The remaining notes are on the crystal's structure and ground state.", "The gap in r²SCAN is typically 20 to 30% too narrow, by our tests."], "caution": "The crystal's structure or ground state is in some doubt; see the notes after the results.", "structure": {"cell": {"a": 8.476, "c": 21.963}, "sites": [["Ca", "6a", 0, 0, -0.001], ["Ge", "6a", 0, 0, 0.2189], ["S", "18b", 0.0976, 0.3621, 0.2888], ["O", "18b", 0.0347, 0.2869, 0.9809], ["O", "18b", 0.1233, 0.2034, 0.2712], ["O", "18b", 0.1349, 0.482, 0.238], ["O", "18b", 0.2439, 0.4512, 0.3381]], "relaxed_in": "r²SCAN", "starting_structure": "a calculated one from the Materials Project"}, "values": {"conductivity_W_per_m_K": 2.0, "conductivity_by_axis_W_per_m_K": {"a": 1.8, "b": 1.8, "c": 2.2}, "isotopically_pure_conductivity_W_per_m_K": 2.0, "conductivity_in_100_nm_grains_W_per_m_K": 1.6, "conductivity_by_axis_within_one_100_nm_grain_W_per_m_K": {"a": 1.5, "b": 1.5, "c": 1.8}, "frequency_below_which_heat_is_carried_in_100_nm_grains_cm-1": {"50%": 57, "90%": 270}, "percent_of_heat_by_the_lowest_three_branches_in_100_nm_grains": 70, "lattice_thermal_diffusivity_mm2_per_s": 1.0, "isochoric_heat_capacity_MJ_per_m3_K": 1.96, "heat_carriers": {"median_free_path_nm": null, "median_speed_km_per_s": 3.3, "median_lifetime_ps": null, "percent_of_heat_capacity_that_carries_half_the_heat": null}, "frequency_below_which_heat_is_carried_cm-1": {"50%": 50, "90%": 234}, "percent_of_heat_by_frequency_cm-1": {"0 to 50": 49, "50 to 100": 31, "100 to 150": 5, "150 to 200": 3, "200 to 250": 4, "250 to 300": 2, "300 to 350": 0, "350 to 400": 2, "over 400": 4}, "percent_of_heat_by_branch": {"1": 32, "2": 27, "3": 18, "4": 1, "5": 1, "6": 1, "7 to 102": 21}, "modes_that_carry_the_most_heat": [{"branch": 2, "at": "q = (1/5, 0, 0)", "equivalent_wavevectors": 6, "frequency_cm-1": 36, "speed_km_per_s": 4.2, "lifetime_ps": null, "percent_of_heat": null}, {"branch": 1, "at": "q = (1/5, 0, 0)", "equivalent_wavevectors": 6, "frequency_cm-1": 32, "speed_km_per_s": 3.8, "lifetime_ps": null, "percent_of_heat": null}, {"branch": 1, "at": "q = (1/5, 0, 1/3)", "equivalent_wavevectors": 6, "frequency_cm-1": 36, "speed_km_per_s": 4.7, "lifetime_ps": null, "percent_of_heat": null}, {"branch": 3, "at": "q = (1/5, 0, 0)", "equivalent_wavevectors": 6, "frequency_cm-1": 54, "speed_km_per_s": 5.4, "lifetime_ps": null, "percent_of_heat": null}, {"branch": 3, "at": "q = (0, 0, 1/3)", "equivalent_wavevectors": 2, "frequency_cm-1": 28, "speed_km_per_s": 5.3, "lifetime_ps": null, "percent_of_heat": null}, {"branch": 1, "at": "q = (0, 1/5, 1/3)", "equivalent_wavevectors": 6, "frequency_cm-1": 27, "speed_km_per_s": 3.3, "lifetime_ps": null, "percent_of_heat": null}, {"branch": 3, "at": "q = (1/5, 0, 1/3)", "equivalent_wavevectors": 6, "frequency_cm-1": 60, "speed_km_per_s": 4.8, "lifetime_ps": null, "percent_of_heat": null}, {"branch": 2, "at": "q = (1/5, 0, 1/3)", "equivalent_wavevectors": 6, "frequency_cm-1": 43, "speed_km_per_s": 4.0, "lifetime_ps": null, "percent_of_heat": null}], "heat_capacity_weighted_anharmonic_linewidth_percent_of_frequency": 2.4, "cubic_forces_at_classical_thermal_displacements_percent_of_harmonic": 13, "four_phonon_percent_of_heat_carrying_phonons_scattering": 15, "tunnelling_percent_of_conductivity": 23}, "ground_state": {"method": "r²SCAN", "program": "dft", "energy_above_hull_meV_per_atom": 4, "magnetic_order": "none"}, "notes_on_the_results": {"notes": ["The isotopes' scattering is by Tamura's formula, with each atom's density of modes from our own sum over 9,803 wavevectors, in place of phono3py's widths.", "The four-phonon rates are our own sum of the golden rule. Beside the quartic constants, their amplitude has the cubic ones in second order, which cancel much of the quartic term where stiff bonds swing.", "Resonances, which the three-phonon rates already count, are subtracted from the four-phonon ones, and a rate that then falls below zero is set to zero.", "The conductivity along c may not be converged, since the mesh of phonons has no more wavevectors along c than the coarser one that checks it.", "In a piezoelectric crystal single modes' lifetimes are sensitive to the dynamical quadrupoles, which are left out. So the listed modes have no lifetimes or shares of the heat, and only the speed is given for the carriers.", "The conductivity would be 15% higher without four-phonon scattering, and unchanged in the relaxation-time approximation.", "Our own correction for the longest sound waves, which phono3py's mesh samples poorly, gives 13% of the conductivity.", "The grains' walls are taken to scatter every phonon. The conductivity in grains includes 0.45 W/(m K) of tunnelling, which was calculated again with the walls' scattering added to the modes' widths. The values by axis within one grain include tunnelling.", "Tunnelling isn't calculated again for the mean values without four-phonon scattering and with one isotope of each element, but is held at 0.45 W/(m K).", "By the fitted force constants, the lowest optical mode at Γ is 77 cm⁻¹, with 84% of its kinetic energy on O (33% on O1 and 26% on O3) and 11% on Ca; and the lowest mode of the waves that double the cell, at q = (0, 1/2, 1), is 51 cm⁻¹, with 55% of its kinetic energy on O (19% on O3 and 15% on O1), 18% on S and 18% on Ge. A mode can be low because its atoms are heavy, so these shares needn't show which atom is held most loosely.", "A separate calculation of its harmonic spectrum, by frozen waves, found no imaginary mode at its own wavevectors.", "The remaining notes are on the crystal's structure and ground state.", "The crystal's relaxation moved far from the starting structure."]}, "run_times": {"this_property": ["Drawing of randomly displaced supercells: 3 s on 4 vCPUs (AMD EPYC).", "r²SCAN single point, 52 runs: from 8 s (102 atoms, 4 k-points) to 48 s (170 atoms, 2 k-points) on 16 vCPUs, summing to 16 min.", "r²SCAN DFPT permittivity and Born charges with their ground state (34 atoms, 3×3×3 k-mesh, further k-points of its own for the field's response): 27 s on 16 vCPUs (AMD EPYC).", "phono3py and our own script, phonon Boltzmann transport with three-phonon scattering and randomly sampled four-phonon processes, after a fit of force constants to given forces (34 atoms, 225 three-phonon q-points): 17 min on 16 vCPUs (AMD EPYC).", "Together these used 8.9 vCPU-hours."]}}